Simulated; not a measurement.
{"fragment": "CH3CCHCCH2", "formula": "C5H6", "face": "Ni₂Al₃(10-11)", "about": "Part of a network of reactions for the thermal atomic layer deposition of Ni2Al3 on itself. The slab was cut from the crystal at rev-vdW-DF2's lattice (a = 4.023, c = 4.895 Å), and is 8.5 Å thick, with its lowest 56% of atoms held and Al outermost. In rev-vdW-DF2 it had the lowest surface energy of 27 endings of 9 low-index faces that aren't polar, each in its smallest cell, at chemical potentials midway between those of the film's equilibria with its two neighbouring solids. In rev-vdW-DF2's tests of this slab with Cl, CO and an adatom, a finer k-mesh than the energies' moved an energy of adsorption by up to 0.01 eV (0.9%), a wider cell (where the site was the same) by 0.01 eV (0.9%), and more held layers by 0.04 eV (2.9%), where the percentages are of those energies' mean size.", "method": "Plane-wave PAW DFT. rev-vdW-DF2 made the structures and vibrations, from starts that learned potentials proposed, and r²SCAN+rVV10, optB88-vdW and RPBE are single points on those structures. optB88-vdW is close kin to rev-vdW-DF2, so their agreement shows little, and RPBE has no dispersion, so it binds large fragments too weakly. A star marks what is adsorbed. Each fragment is alone in its cell on a clean face, where a film that grows is crowded and rough. Energies are electronic, with no zero-point energy unless they say so. The slab is Al60Ni30, with its lowest 50 atoms held, in a cell of 1.21 nm² by 25 Å, with a dipole correction. Its k-mesh is 2×2 shifted for structures and 3×3 for energies, which are extrapolated from a Gaussian smearing of 0.2 eV. Each energy had a search for lower electronic states. rev-vdW-DF2's also tested for a magnet, and the other methods have spin only where it found one. Free molecules and solids were relaxed in rev-vdW-DF2 too, in cells and meshes of their own, and each method has one cutoff for them and the slab. Atoms count as bonded within 1.22 times the sum of their covalent radii plus 0.1 Å, and hollows of different stacking aren't told apart. Wavenumbers are with the slab held still, so by the reduced mass the stretch of a bond to one of its atoms is too low, by up to about half where that atom is much the lighter.", "search": "The learned potential PET-MAD relaxed 112 starts, which were made by docking it at random sites. It then tried 96 changes to the lowest. Another learned potential relaxed 144 more starts. DFT relaxed 5 of the proposed structures.", "known_errors": ["Against 9 binding energies of H, O and small molecules on Ru, Rh and Ir, derived from measurements, the mean absolute error was 0.33 eV (29% of the mean size) in rev-vdW-DF2, 0.49 (43%) in r²SCAN+rVV10, 0.33 (29%) in optB88-vdW and 0.29 (25%) in RPBE. In rev-vdW-DF2, all of them were too strong. RPBE's error is mostly that of NH₃ and two alkanes, which it binds too weakly or not at all. In rev-vdW-DF2, 7 differences between them of over 0.2 eV (0.61 on average) were 25% off, and 100% had the right sign. So rev-vdW-DF2 missed our pass mark (0.2 eV and 25%, with differences under 50% off and 85% right in sign). Trends between faces are barely tested. No measured case had a halogen, a precursor or a large ligand, or was on Mo or a compound.", "A random 75 early fragments were searched again, about three times as hard and from another seed. In rev-vdW-DF2 that found a state over 0.1 eV lower (3% of a mean formation energy) in 6 of them, by at most 0.8 eV. The larger ones among them had had about 50 to 65 starts on PET-MAD, where later ones have 112."], "first_starts_that_became_something_else_on_PET-MAD": {"cyclo[C(CH2)C(CH3)CH]*": 5, "CH3CHCHCCH*": 1, "cyclo[C(CH3)CH2CCH]*": 1}, "formation_energy_eV": {"reaction": "5 CH4(g) → CH3CCHCCH2* + 7 H2(g)", "rev-vdW-DF2": 4.2, "r²SCAN+rVV10": 4.83, "optB88-vdW": 4.07, "RPBE": 5.62, "range": "1.55 eV, 33% of their mean size (0.76 eV without RPBE)", "signs": "agree"}, "in_rev-vdW-DF2": {"bonded": "C to 1 Al; C to 2 Al (×2)", "bonds_to_the_slab_Å": {"C1–Al(s)": [2.08], "C4–Al(s)": [2.02, 2.11], "C7–Al(s)": [2.08, 2.14]}, "own_bonds_Å": {"C1–C4": 1.53, "C4–C5": 1.42, "C5–C7": 1.45, "C7–C8": 1.53}, "bader_charge_e": -2.88, "bader_charges_e": {"C1": -0.62, "C4": -1.07, "C5": -0.09, "C7": -1.05, "C8": 0.02}, "work_function_eV": {"clean": 3.87, "with_it": 3.88}, "largest_move_of_a_slab_atom_Å": 0.58, "poses_and_their_eV_above_it_on_the_structures_mesh": [["C to 1 Al; C to 2 Al (×2)", 0.0], ["C to 1 Al; C to 2 Al (×2)", 0.13], ["C to 1 Al (×2); C to 2 Al (×2)", 0.2], ["C to 1 Al (×2); C to 2 Al (×2)", 0.49]], "structure_Å": "C1 0.00 0.00 1.91; H2 0.75 -0.61 2.46; H3 -0.34 0.80 2.60; C4 -1.18 -0.85 1.43; C5 -2.41 -0.91 2.13; H6 -2.43 -0.35 3.08; C7 -3.67 -1.55 1.78; C8 -4.64 -1.66 2.96; H9 -4.30 -2.43 3.69; H10 -5.65 -1.96 2.64; H11 -4.73 -0.71 3.52; Al(s) 0.88 0.83 0.22; Al(s) -1.96 0.31 -0.15; Al(s) -1.00 -2.26 -0.01; Al(s) -3.77 -2.99 0.28; Al(s) -4.47 -0.43 0.14"}, "run_times": ["a search for a fragment's poses with the learned potential PET-MAD (101 atoms): 744 s on 16 vCPUs (Intel Xeon).", "relaxations with a learned potential, and not DFT (101 atoms): 18 s on one shared H100.", "rev-vdW-DF2 relaxation of a slab, 6 runs (90 to 101 atoms): 31 to 217 s each on 16 vCPUs (AMD EPYC, Intel Xeon).", "rev-vdW-DF2 single point on a slab, with a search for lower electronic states, 3 runs (90 to 101 atoms): 43 to 650 s each on 16 vCPUs (Intel Xeon).", "r²SCAN+rVV10 single point on a slab, with a search for lower electronic states, 2 runs (90 to 101 atoms): 135 to 192 s each on 16 vCPUs (AMD EPYC).", "optB88-vdW single point on a slab, with a search for lower electronic states, 2 runs (90 to 101 atoms): 32 to 45 s each on 16 vCPUs (AMD EPYC).", "RPBE single point on a slab, with a search for lower electronic states, 2 runs (90 to 101 atoms): 42 to 52 s each on 16 vCPUs (AMD EPYC, Intel Xeon).", "rev-vdW-DF2 force constants of an adsorbate by finite differences in the DFT code, 2 runs (101 atoms): 447 to 746 s each on 16 vCPUs (AMD EPYC, Intel Xeon)."]}